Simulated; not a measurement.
{"material": "amorphous SiO₂/largely crystalline HfO₂ with an oxide layer of 50% Mo and 50% Pr", "family": "dipole layers between amorphous silica and largely crystalline hafnia", "design": {"dopant": "Pr", "codopant": "Mo", "share": 50}, "added_cations_1e14_per_cm2": {"Mo": 3.63, "Pr": 3.63}, "method": "Learned potentials made this structure. NEP89 quenched the two films, and PET-MAD relaxed them, and then, with every mass set to 25 u, melted the middle of the stack at 5000 K, held it at 3200 K for 4.5 ps, cooled it to 1400 K in 9 ps and then to 100 K, and relaxed it. r²SCAN in our DFT code at 500 eV (PAW, Γ point, dipole correction) then relaxed it for up to 12 steps, towards 0.12 eV/Å. Atoms tagged 0 stayed where the potentials put them, and those tagged 2 moved as one body. The undoped stacks' and crystalline oxides' values were calculated beforehand in our DFT code, with the same PAW files. A threshold shift is the vacuum step of a blank, which is the same stack with a layer of HfO₂, less this stack's. The learned potential is poor for open 4f shells, so it melted La in place of Pr, and only the DFT relaxation tells the two apart. There Pr is trivalent, with its 4f electrons held in the core, so their levels are left out of the gap.", "check_against_measurements": "This method missed its check: for six elements, differences between mean shifts were 0.32 V off, where 0.25 was allowed and predicting no change gives 0.44. That supports a large change's direction, and not its size. The other quantities are unchecked. No measured shift was compared for Mo. No measured shift was compared for Pr.", "limits": "There is no silicon channel, gate metal or fixed charge, and the layer was put at the interface by hand. The potentials have no explicit long-range electrostatics. PET-MAD's energies favour large dipoles more than r²SCAN's do, so it probably exaggerates differences between layers. The slab's free faces can set its gap. The melt's height is fixed by an assumed volume for each oxide, which the added thickness mostly repeats.", "note": "This is one small glass. Its step scatters from glass to glass by 0.6 to 1.2 V, depending on the layer, so only the mean of many is a prediction. A state's shares are as our DFT code divides it among the atoms, and another division would give other shares.", "caution": "Some of these results are doubtful; see the notes after them.", "zero_of_the_shifts": "The blank only adds HfO₂ to HfO₂, which should shift nothing, yet its vacuum step lies 0.26 ± 0.05 V from that of the stack with no layer, for an unknown cause. So the zero of these shifts is unsure by about that much, and those from the blank were mostly more negative than the measured ones.", "threshold_shift_of_all_cells_V": {"mean": -0.447, "standard_error": 0.077, "cells": 127, "mean_from_the_stack_with_no_layer": -0.185}, "r2SCAN": {"vacuum_step_hafnia_less_silica_eV": -1.539, "slab_gap_eV": 2.163, "highest_filled_state_shares": {"O": 0.95, "Si": 0.0, "Hf": 0.04, "Pr": 0.0, "Mo": 0.0}, "lowest_empty_state_shares": {"O": 0.35, "Si": 0.0, "Hf": 0.04, "Pr": 0.0, "Mo": 0.6}, "threshold_shift_V": -0.405, "largest_force_left_eV_per_angstrom": 0.895, "dopants": {"Mo": {"effective_coordination_number": 4.57, "oxygen_bond_angstrom": 1.83, "share_of_its_oxygens_on_Si": 0.1, "share_of_its_oxygens_on_Hf": 0.6}, "Pr": {"effective_coordination_number": 5.61, "oxygen_bond_angstrom": 2.417, "share_of_its_oxygens_on_Si": 0.1, "share_of_its_oxygens_on_Hf": 0.65}}, "Si_O_Si_bridges": 46, "oxygens_on_one_Si": 4, "O_O_bonds": 0}, "structure_from_the_learned_potentials": {"cell_angstrom": [10.5, 10.5, 30.0], "elements": "O O O O O Si Si O Si Si Si Si O O O O O O Si O O O Si O Si Si O Si Si O O O O O O Si O O O O Si O O O O Si Si Si O O O Si Si Si O O O O O O O Si O O O Si O O Si Si O O Hf Hf O Hf Hf O Hf O O O O O Hf O O O O Hf O O Hf Hf Hf Hf Hf O Hf O O Hf Hf O O O O O O O O Hf O O Hf O Hf O O O O O Hf O O Hf O O O O O Hf O O O O Hf O Hf O O O Hf O O O O Pr O Pr Mo O O O O O Mo Pr Mo O Pr O Mo O O O O O O O", "tags": "11100010101011010011110001001100010111001110101101010011110111000111000021212112221112111112212111112221211122222222222121111112212221112112122211111111111111111111111111", "positions_angstrom": [[7.289, 0.671, 9.711], [1.336, 7.834, 9.689], [9.492, 8.64, 12.619], [3.056, 2.138, 5.2], [9.836, 2.84, 7.493], [6.588, 8.017, 8.45], [9.424, 7.118, 12.1], [6.633, 6.939, 7.246], [2.827, 8.253, 9.263], [5.746, 5.693, 6.758], [5.741, 3.583, 11.166], [9.728, 3.36, 5.938], [9.335, 9.654, 10.259], [9.158, 5.385, 17.848], [7.892, 8.933, 8.295], [2.593, 0.503, 11.086], [4.562, 0.267, 6.367], [6.863, 2.815, 7.433], [6.662, 6.392, 11.238], [1.173, 2.655, 11.85], [6.526, 2.325, 11.829], [6.599, 7.341, 9.922], [1.737, 2.535, 6.034], [1.404, 1.349, 7.11], [3.181, 6.99, 6.613], [0.621, 6.382, 9.854], [0.522, 5.616, 8.442], [4.098, 9.515, 7.234], [9.297, 10.008, 11.827], [3.535, 9.585, 13.087], [2.936, 9.624, 8.386], [5.341, 8.984, 8.123], [10.031, 4.957, 6.064], [0.093, 0.43, 12.033], [1.696, 6.51, 6.212], [1.143, 1.24, 11.092], [3.642, 8.589, 10.627], [2.911, 6.308, 12.863], [3.284, 7.019, 8.248], [5.412, 4.876, 8.119], [3.769, 9.954, 11.507], [0.61, 1.54, 9.598], [6.743, 4.815, 10.835], [1.871, 3.975, 6.802], [4.517, 4.179, 12.048], [6.883, 3.196, 5.838], [1.464, 5.655, 12.574], [0.703, 2.976, 13.368], [3.531, 8.483, 6.111], [1.434, 4.404, 13.594], [0.426, 2.668, 5.078], [4.402, 5.604, 12.91], [5.512, 3.273, 8.233], [0.095, 1.511, 8.065], [9.699, 6.765, 10.528], [7.895, 6.647, 12.266], [1.383, 5.448, 10.953], [0.11, 6.461, 12.997], [6.562, 4.777, 5.709], [5.263, 0.062, 11.344], [7.862, 0.166, 12.192], [8.456, 10.217, 9.043], [9.449, 0.382, 7.968], [4.343, 6.039, 6.033], [8.344, 2.953, 5.23], [6.703, 0.812, 11.252], [5.276, 2.899, 9.767], [5.33, 6.661, 12.093], [0.892, 5.282, 6.904], [4.426, 1.811, 5.991], [4.299, 2.592, 7.414], [5.72, 2.302, 5.143], [7.438, 1.789, 24.492], [0.498, 2.786, 20.78], [2.185, 0.646, 24.911], [0.415, 8.088, 20.834], [3.937, 1.796, 24.492], [5.736, 9.436, 21.235], [9.172, 0.276, 19.49], [2.182, 5.9, 24.919], [0.434, 3.049, 22.913], [9.185, 8.339, 24.861], [5.717, 6.912, 21.018], [3.423, 8.327, 15.754], [3.919, 2.833, 20.738], [5.689, 0.646, 24.915], [0.394, 4.271, 19.344], [8.864, 8.042, 16.813], [2.245, 1.648, 20.899], [7.445, 2.764, 20.83], [7.435, 1.476, 19.258], [0.432, 5.575, 23.105], [3.932, 7.05, 24.489], [2.235, 0.145, 19.438], [9.185, 9.707, 23.382], [5.672, 5.44, 19.568], [7.411, 8.077, 20.769], [5.648, 4.176, 21.224], [7.549, 6.469, 17.027], [9.087, 6.779, 20.991], [9.182, 5.898, 24.922], [0.434, 1.792, 24.492], [5.686, 9.71, 23.386], [5.642, 1.665, 20.999], [5.684, 5.902, 24.919], [2.189, 6.935, 20.9], [9.176, 9.402, 21.206], [7.521, 10.078, 15.114], [7.437, 0.324, 23.094], [5.684, 3.088, 24.866], [9.185, 3.084, 24.875], [2.184, 9.713, 23.383], [2.181, 8.341, 24.855], [0.434, 8.301, 22.902], [7.435, 7.046, 24.491], [0.434, 0.328, 23.097], [9.184, 4.456, 23.4], [7.444, 3.047, 22.913], [5.681, 8.342, 24.861], [3.268, 3.481, 16.534], [3.935, 8.302, 22.903], [9.298, 4.196, 21.238], [2.191, 5.574, 19.402], [2.184, 4.184, 21.21], [2.132, 9.423, 21.209], [5.708, 0.207, 19.54], [4.838, 5.367, 14.411], [7.439, 8.296, 22.905], [3.934, 5.574, 23.106], [4.033, 1.505, 18.976], [3.938, 0.328, 23.099], [5.684, 4.462, 23.397], [2.186, 3.087, 24.867], [1.241, 9.648, 14.93], [0.441, 1.478, 19.12], [7.566, 4.309, 19.541], [0.433, 7.048, 24.489], [7.42, 6.732, 19.106], [3.965, 8.044, 20.767], [9.183, 0.641, 24.913], [6.361, 8.029, 16.68], [7.436, 5.574, 23.105], [2.182, 4.46, 23.395], [3.936, 3.049, 22.91], [7.087, 2.757, 15.249], [6.082, 0.179, 17.391], [1.934, 10.368, 17.46], [1.426, 2.043, 16.666], [1.092, 1.932, 14.474], [3.942, 5.925, 16.396], [7.486, 9.623, 16.725], [9.54, 3.294, 13.497], [7.435, 9.425, 19.275], [1.945, 6.234, 17.48], [0.396, 9.379, 19.283], [3.913, 4.22, 19.245], [2.966, 9.755, 14.854], [0.687, 8.289, 17.116], [9.272, 5.406, 19.622], [0.257, 6.747, 19.287], [5.116, 2.438, 16.849], [5.942, 5.162, 17.455], [8.571, 3.641, 15.053], [3.644, 0.759, 15.494], [8.159, 5.356, 15.318], [8.961, 0.044, 17.411], [9.633, 3.15, 16.312], [9.229, 1.677, 21.026], [4.036, 6.694, 19.153], [3.974, 9.475, 19.366]]}, "structure_after_r2SCAN": {"cell_angstrom": [10.5, 10.5, 30.0], "elements": "O O O O O Si Si O Si Si Si Si O O O O O O Si O O O Si O Si Si O Si Si O O O O O O Si O O O O Si O O O O Si Si Si O O O Si Si Si O O O O O O O Si O O O Si O O Si Si O O Hf Hf O Hf Hf O Hf O O O O O Hf O O O O Hf O O Hf Hf Hf Hf Hf O Hf O O Hf Hf O O O O O O O O Hf O O Hf O Hf O O O O O Hf O O Hf O O O O O Hf O O O O Hf O Hf O O O Hf O O O O Pr O Pr Mo O O O O O Mo Pr Mo O Pr O Mo O O O O O O O", "tags": "11100010101011010011110001001100010111001110101101010011110111000111000021212112221112111112212111112221211122222222222121111112212221112112122211111111111111111111111111", "positions_angstrom": [[7.426, 0.7, 9.724], [1.431, 7.768, 9.811], [9.639, 8.573, 12.57], [3.056, 2.138, 5.2], [9.836, 2.84, 7.493], [6.588, 8.017, 8.45], [9.458, 7.058, 12.076], [6.633, 6.939, 7.246], [2.88, 8.248, 9.287], [5.746, 5.693, 6.758], [5.828, 3.545, 11.162], [9.728, 3.36, 5.938], [9.426, 9.58, 10.219], [10.08, 4.495, 17.571], [7.892, 8.933, 8.295], [2.821, 0.442, 10.903], [4.562, 0.267, 6.367], [6.863, 2.815, 7.433], [6.65, 6.384, 11.247], [1.514, 2.477, 11.844], [6.678, 2.324, 11.825], [6.574, 7.34, 9.928], [1.737, 2.535, 6.034], [1.404, 1.349, 7.11], [3.181, 6.99, 6.613], [0.671, 6.323, 9.88], [0.522, 5.616, 8.442], [4.098, 9.515, 7.234], [9.485, 9.945, 11.783], [3.774, 9.725, 13.062], [2.936, 9.624, 8.386], [5.341, 8.984, 8.123], [10.031, 4.957, 6.064], [0.36, 0.266, 11.946], [1.696, 6.51, 6.212], [1.36, 1.128, 10.993], [3.796, 8.557, 10.602], [2.897, 6.065, 12.914], [3.284, 7.019, 8.248], [5.412, 4.876, 8.119], [3.974, 9.937, 11.45], [0.666, 1.516, 9.582], [6.779, 4.815, 10.819], [1.871, 3.975, 6.802], [4.585, 4.068, 12.056], [6.883, 3.196, 5.838], [1.438, 5.464, 12.567], [1.016, 2.642, 13.372], [3.531, 8.483, 6.111], [1.254, 4.219, 13.569], [0.426, 2.668, 5.078], [4.425, 5.458, 12.954], [5.512, 3.273, 8.233], [0.095, 1.511, 8.065], [9.726, 6.699, 10.505], [7.896, 6.693, 12.244], [1.388, 5.302, 10.936], [0.112, 6.326, 12.946], [6.562, 4.777, 5.709], [5.481, 0.008, 11.318], [8.088, 0.185, 12.182], [8.513, 10.181, 9.052], [9.449, 0.382, 7.968], [4.343, 6.039, 6.033], [8.344, 2.953, 5.23], [6.89, 0.809, 11.271], [5.348, 2.86, 9.768], [5.326, 6.568, 12.153], [0.892, 5.282, 6.904], [4.426, 1.811, 5.991], [4.299, 2.592, 7.414], [5.72, 2.302, 5.143], [8.422, 0.938, 24.249], [1.495, 1.98, 20.548], [3.169, -0.205, 24.668], [1.452, 7.191, 20.574], [4.922, 0.945, 24.248], [6.689, 8.614, 20.968], [10.135, -0.567, 19.357], [3.166, 5.048, 24.676], [1.419, 2.198, 22.67], [10.169, 7.488, 24.618], [6.673, 6.097, 20.755], [4.309, 8.37, 15.458], [4.871, 1.998, 20.557], [6.674, -0.206, 24.672], [1.311, 3.355, 19.001], [9.741, 7.236, 16.486], [3.207, 0.768, 20.633], [8.39, 1.913, 20.603], [8.428, 0.579, 19.102], [1.417, 4.724, 22.862], [4.917, 6.198, 24.246], [3.213, -0.655, 19.134], [10.17, 8.856, 23.14], [6.67, 4.598, 19.354], [8.371, 7.256, 20.544], [6.661, 3.341, 21.035], [8.537, 5.638, 16.826], [10.072, 5.957, 20.776], [10.167, 5.046, 24.679], [1.418, 0.941, 24.249], [6.671, 8.859, 23.143], [6.595, 0.824, 20.764], [6.669, 5.05, 24.676], [3.152, 6.049, 20.501], [10.152, 8.563, 20.968], [8.454, 9.356, 14.968], [8.422, -0.527, 22.851], [6.669, 2.237, 24.623], [10.17, 2.233, 24.632], [3.168, 8.862, 23.14], [3.166, 7.49, 24.612], [1.418, 7.45, 22.659], [8.42, 6.195, 24.248], [1.418, -0.524, 22.854], [10.169, 3.605, 23.157], [8.429, 2.196, 22.67], [6.665, 7.491, 24.618], [3.386, 3.244, 17.17], [4.92, 7.45, 22.66], [10.29, 3.414, 20.948], [3.094, 4.738, 18.724], [3.158, 3.29, 20.968], [3.15, 8.55, 20.955], [6.668, -0.609, 19.28], [4.904, 5.176, 14.442], [8.424, 7.445, 22.662], [4.918, 4.723, 22.863], [4.978, 0.68, 18.759], [4.923, -0.524, 22.856], [6.669, 3.611, 23.154], [3.171, 2.236, 24.624], [1.765, 9.386, 14.883], [1.344, 0.632, 18.946], [8.507, 3.414, 19.268], [1.417, 6.197, 24.246], [8.5, 5.845, 18.934], [4.879, 7.186, 20.488], [10.168, -0.21, 24.67], [7.281, 7.273, 16.598], [8.421, 4.722, 22.862], [3.166, 3.609, 23.152], [4.921, 2.198, 22.666], [7.26, 2.12, 15.156], [7.071, -0.569, 17.188], [2.816, 9.871, 17.118], [1.709, 1.708, 16.759], [1.686, 1.752, 14.484], [5.108, 6.328, 16.399], [8.435, 8.881, 16.571], [9.825, 2.399, 13.427], [8.392, 8.553, 19.015], [2.949, 6.066, 17.253], [1.43, 8.521, 19.041], [5.067, 3.317, 19.045], [3.464, 9.773, 14.899], [1.444, 7.826, 16.795], [10.19, 4.594, 19.398], [1.156, 5.795, 19.035], [5.467, 2.246, 16.866], [6.772, 4.533, 17.204], [8.862, 2.766, 14.944], [4.112, 0.846, 15.457], [8.755, 4.537, 15.104], [10.011, -0.82, 17.248], [9.865, 2.163, 16.209], [10.202, 0.871, 20.854], [5.025, 5.822, 18.864], [4.919, 8.595, 19.014]]}, "notes_on_the_results": {"known_limit": "Where our DFT code holds a lanthanide's 4f shell in the core, it uses pslibrary's PAW files with an added f projector. That projector was set by agreement with VASP, so a repeat in VASP isn't wholly independent. "}, "run_times": ["melt and quench of 2 cells with the learned potential PET-MAD, 64 runs (170 atoms): 4,188 to 8,327 s each on 4 vCPUs (AMD EPYC).", "r²SCAN relaxation in our DFT code, 128 runs (170 atoms): 178 to 1,289 s each on 16 vCPUs (AMD EPYC, Intel Xeon).", "HSE06 single point in our DFT code, 4 runs (170 atoms): 519 to 1,327 s each on 16 vCPUs (AMD EPYC, Intel Xeon)."]}